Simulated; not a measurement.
{"step": "Co(Cp)* + H* → Co* + CpH*", "abbreviations": {"CpH": "cyclopentadiene, C5H6", "Cp": "cyclopentadienyl, C5H5"}, "face": "CoSi₂(110)", "about": "Part of a network of reactions for the thermal atomic layer deposition of CoSi2 on itself. The slab was cut from the crystal at rev-vdW-DF2's lattice (a = 5.349 Å), and is 7.6 Å thick, with its lowest 60% of atoms held and Co and Si outermost. In rev-vdW-DF2 its surface energy is 16% above that of the lowest face that was tried, (111), at chemical potentials midway between those of the film's equilibria with its two neighbouring solids. In rev-vdW-DF2's tests of this slab with Cl, CO and an adatom, a finer k-mesh than the energies' moved an energy of adsorption by up to 0.03 eV (1.8%), a wider cell (where the site was the same) by 0.02 eV (1.3%), and more held layers by 0.03 eV (1.8%), where the percentages are of those energies' mean size.", "method": "Plane-wave PAW DFT in our DFT code. rev-vdW-DF2 made the structures and vibrations, from starts that learned potentials proposed, and r²SCAN+rVV10, optB88-vdW and RPBE are single points on those structures. optB88-vdW is close kin to rev-vdW-DF2, so their agreement shows little, and RPBE has no dispersion, so it binds large fragments too weakly. A star marks what is adsorbed. Each fragment is alone in its cell on a clean face, where a film that grows is crowded and rough. Energies are electronic, with no zero-point energy unless they say so. The slab is Co30Si60, with its lowest 54 atoms held, in a cell of 1.21 nm² by 25 Å, with a dipole correction. Its k-mesh is 2×2 shifted for structures and 3×3 shifted for energies, which are extrapolated from a Gaussian smearing of 0.2 eV. Each energy had a search for lower electronic states. rev-vdW-DF2's also tested for a magnet, and the other methods have spin only where it found one. Wavenumbers are with the slab held still, so by the reduced mass the stretch of a bond to one of its atoms is too low, by up to about half where that atom is much the lighter. Reactants and products are each at their lowest found, and apart, from runs that aren't among those timed here. Atoms count as bonded within 1.22 times the sum of their covalent radii plus 0.1 Å, and hollows of different stacking aren't told apart.", "search": "The learned potential PET-MAD began 64 scans, and refined the lowest, which it also tried at 24 other places. Another learned potential climbed from 32 copies of the lowest tops. DFT tried 1 of the lowest paths, and a lower one may exist. Moves between sites and conformers are taken to be faster than the step. One calculator jumped between all these structures, which is the likely cause of any warning on its trajectory's energy.", "known_errors": ["Against 15 barriers of small molecules on Ru, Rh, Ir and NiAl, derived from measurements (three are those of functionals that match molecular beams, one of them RPBE), the mean absolute error was 0.41 eV (46% of the mean size) in rev-vdW-DF2, 0.50 (55%) in r²SCAN+rVV10, 0.35 (39%) in optB88-vdW and 0.16 (18%) in RPBE. On average rev-vdW-DF2 put the 7 from the gas 0.56 eV (77%) too low, the 5 splittings on the surface 0.29 eV (31%) too low and the 3 recombinations 0.28 eV (22%) too high. In rev-vdW-DF2, 29 differences between them of over 0.2 eV (0.87 on average) were 58% off, and 86% had the right sign. So rev-vdW-DF2 missed our pass mark (0.2 eV and 25%, with differences under 50% off and 85% right in sign). RPBE met it. Trends between faces are barely tested. No measured case had a halogen, a precursor or a large ligand, or was on Mo or a silicide.", "In all 26 whole reactions that were checked against tabulated enthalpies (of metal halides, carbonyls and RuO₄), all four methods put the way from the gaseous precursor to the film too far uphill, by a mean 1.6 to 1.9 eV a molecule (47% to 57% of the mean size). Their spread doesn't show this error, and how it's shared among the steps is unknown.", "A random 162 steps were searched again on PET-MAD alone, about three times as hard and from another seed. In rev-vdW-DF2 its top was over 0.1 eV lower (about 14% of a typical barrier) in 24, and that much higher in 11. Only 10 of the lower ones were converged saddles that lead to the products, and those were at most 0.5 eV lower.", "As a test of the program alone, VASP made r²SCAN+rVV10 single points on the same structures for 1099 steps of smaller fragments without spin. Its barriers differed from our DFT code's by a mean 0.004 eV (0.6% of their mean size), and by at most 0.03."], "outcome": "The top is a saddle that was converged on DFT's forces, with a negative curvature along its mode. DFT relaxations from its two sides gave the structures before and after it. Those could stop at 0.05 eV/Å, so either may be a shelf and no true minimum. It's the highest point of a path of several stages, not all of which DFT followed.", "top_above_the_reactants_eV": {"rev-vdW-DF2": 0.93, "r²SCAN+rVV10": 1.08, "optB88-vdW": 0.91, "RPBE": 0.79, "range": "0.29 eV, 31% of their mean size (0.17 eV without RPBE)"}, "reaction_energy_eV": {"rev-vdW-DF2": -0.64, "r²SCAN+rVV10": -0.63, "optB88-vdW": -0.74, "RPBE": -0.81, "range": "0.18 eV, 26% of their mean size (0.11 eV without RPBE)", "signs": "agree"}, "rates": {"about": "By transition-state theory, at kT/h over the highest in free energy of the top and the two sides, with no tunnelling, diffusion or count of equivalent paths. Where two fragments meet, a constant is per site, and is to be multiplied by both coverages. The adsorbate's atoms vibrate harmonically on a rigid slab, with imaginary modes and those under 50 cm⁻¹ raised to that, which understates the entropy of what is loosely bound.", "°C": [200, 300, 400], "forward": {"rev-vdW-DF2_zero_point_change_to_the_top_eV": -0.08, "rev-vdW-DF2_prefactor_over_the_top_at_300_°C_per_s": "5.8e+13", "log10_rate_constant_per_s": {"rev-vdW-DF2": [4.6, 6.3, 7.5], "r²SCAN+rVV10": [3.0, 4.9, 6.3], "optB88-vdW": [4.8, 6.5, 7.6], "RPBE": [6.0, 7.5, 8.5], "range": [3.0, 2.6, 2.2], "range_without_RPBE": [1.8, 1.6, 1.3]}}, "backward": {"rev-vdW-DF2_zero_point_change_to_the_top_eV": -0.2, "rev-vdW-DF2_prefactor_over_the_top_at_300_°C_per_s": "1.2e+14", "log10_rate_constant_per_s": {"rev-vdW-DF2": [-0.6, 2.0, 3.9], "r²SCAN+rVV10": [-2.1, 0.8, 2.9], "optB88-vdW": [-1.5, 1.3, 3.3], "RPBE": [-1.0, 1.7, 3.7], "range": [1.5, 1.2, 1.0], "range_without_RPBE": [1.5, 1.2, 1.0]}}}, "in_rev-vdW-DF2": {"apart": {"Co(Cp)*": "Co to 4 Co and 6 Si; C to 1 Si; C to 1 Co (×2)", "H*": "H to 1 Co and 1 Si", "Co*": "Co to 4 Co and 6 Si", "CpH*": "C to 1 Co (×2); C to 1 Si (×2)"}, "along_the_path": {"before": {"eV_against_the_top_on_the_structures_mesh": -0.66, "parting_Co1–C4_Å": 2.13, "forming_C8–H12_Å": 2.63, "bonded": "Co to 4 Co and 6 Si; C to 1 Co (×2); H to 1 Co and 1 Si"}, "top": {"eV_against_the_top_on_the_structures_mesh": 0.0, "parting_Co1–C4_Å": 2.21, "forming_C8–H12_Å": 1.47, "bonded": "Co to 4 Co and 6 Si; C to 1 Co (×2); H to 1 Si"}, "after": {"eV_against_the_top_on_the_structures_mesh": -0.84, "parting_Co1–C4_Å": 2.13, "forming_C8–H12_Å": 1.1, "bonded": "Co to 4 Co and 6 Si; C to 1 Co (×2)"}}, "at_the_top": {"bonds_to_the_slab_Å": {"Co1–Si(s)": [2.37, 2.4, 2.45, 2.46, 2.46, 2.51], "Co1–Co(s)": [2.63, 2.67, 2.71, 2.72], "C2–Co(s)": [2.18], "C10–Co(s)": [2.31], "H12–Si(s)": [1.88]}, "own_bonds_Å": {"Co1–C4": 2.21, "C2–C4": 1.48, "C4–C6": 1.42, "C6–C8": 1.44, "C2–C10": 1.42, "C8–C10": 1.47}, "bader_charge_e": -0.31, "bader_charges_e": {"Co1": -0.02, "C2": -0.14, "C4": -0.13, "C6": -0.05, "C8": -0.08, "C10": -0.11}, "work_function_eV": {"clean": 5.09, "with_it": 4.42}, "d_band_centre_of_the_bonded_atoms_when_clean_eV": -1.32, "largest_move_of_a_slab_atom_Å": 0.21, "wavenumbers_cm-1": "1135i 70 108 114 147 173 185 213 250 325 548 577 680 750 774 787 802 848 880 917 947 959 1017 1040 1057 1195 1230 1281 1306 1380 1388 3067 3078 3098 3114 3128", "structure_Å": "Co1 0.00 0.00 0.13; C2 -2.00 -0.15 2.17; H3 -2.67 0.67 2.43; C4 -0.52 -0.02 2.27; H5 -0.03 0.90 2.57; C6 -0.03 -1.30 2.62; H7 1.02 -1.52 2.85; C8 -1.09 -2.27 2.63; H9 -1.06 -3.13 3.29; C10 -2.33 -1.52 2.36; H11 -3.32 -1.87 2.63; H12 -0.86 -3.14 1.46; Co(s) -0.59 1.78 -1.84; Co(s) 0.63 -1.67 -1.85; Si(s) 1.35 0.53 -1.93; Si(s) -1.33 -0.39 -1.90; Co(s) 2.53 0.96 -0.02; Co(s) -2.50 -0.83 0.16; Si(s) -1.99 1.43 -0.07; Si(s) -0.73 -2.24 -0.18; Si(s) 0.71 2.35 0.01; Si(s) 2.03 -1.27 -0.02"}}, "run_times": ["a search for a fragment's poses with the learned potential PET-MAD (101 atoms): 1,024 s on 16 vCPUs (Intel Xeon).", "a search for a step's saddles with the learned potential PET-MAD (102 atoms): 5,557 s on 16 vCPUs (AMD EPYC).", "rev-vdW-DF2 search for a saddle and its ends in our DFT code, with the learned potential PET-MAD choosing the steps (102 atoms): 4,744 s on 16 vCPUs (Intel Xeon).", "rev-vdW-DF2 relaxation of a slab in our DFT code (90 atoms): 25 s on 16 vCPUs (AMD EPYC).", "rev-vdW-DF2 single point on a slab in our DFT code, with a search for lower electronic states, 3 runs (90 to 102 atoms): 59 to 470 s each on 16 vCPUs (AMD EPYC, Intel Xeon).", "r²SCAN+rVV10 single point on a slab in our DFT code, with a search for lower electronic states, 2 runs (90 to 102 atoms): 132 to 244 s each on 16 vCPUs (AMD EPYC, Intel Xeon).", "optB88-vdW single point on a slab in our DFT code, with a search for lower electronic states, 2 runs (90 to 102 atoms): 46 to 154 s each on 16 vCPUs (AMD EPYC, Intel Xeon).", "RPBE single point on a slab in our DFT code, with a search for lower electronic states, 2 runs (90 to 102 atoms): 38 to 59 s each on 16 vCPUs (AMD EPYC).", "searches for saddles and their ends with a learned potential, and not DFT (102 atoms): 28 s on one shared H100.", "rev-vdW-DF2 force constants of an adsorbate by finite differences in our DFT code, 2 runs (102 atoms): 589 to 600 s each on 16 vCPUs (AMD EPYC)."]}